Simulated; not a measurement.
{"formula": "Na4PuO4(OH)3·2H2O", "space_group": "P-1", "property": "Bader charges", "method": {"name": "r²SCAN+U (U = 1 eV on Pu), with Bader's analysis of the density", "program": "our DFT code", "known_error": "In our tests on over 100 crystals, our DFT code's and VASP's mean charges of an element differed by 0.01 e in the median, and by about 0.3 e at most, in perchlorates, where our DFT code's match a calculation with all the electrons."}, "notes": ["Sites are numbered by element in the order of the structure's list, and are given only where an element's atoms differ by 0.05 e or more.", "A Bader charge is not an oxidation state: in a salt it's usually smaller, and in an alloy it also counts how the atoms share the space.", "Our own script averages the atoms' charges, and gives any maximum of the density on a bond between two like atoms of a non-metal or metalloid to those atoms.", "The values leave out spin–orbit coupling.", "The remaining notes are on the crystal's structure and ground state.", "With spin–orbit coupling a gap in r²SCAN+U is usually too narrow, so it needn't be nearer the real one than the gap without.", "r²SCAN+U can choose the wrong magnetic order, or give one to a crystal that really has none."], "caution": "The crystal's structure or ground state is in some doubt; see the notes after the results.", "structure": {"cell": {"a": 5.903, "b": 8.034, "c": 10.827, "alpha": 104.4, "beta": 101.23, "gamma": 106.4}, "sites": [["Na", "2i", 0.0238, 0.2189, 0.0932], ["Na", "2i", 0.1139, 0.352, 0.4252], ["Na", "2i", 0.2894, 0.033, 0.584], ["Na", "2i", 0.4464, 0.1588, 0.9244], ["Pu", "2i", 0.1353, 0.9141, 0.2483], ["O", "2i", 0.017, 0.1981, 0.5966], ["O", "2i", 0.0784, 0.9479, 0.747], ["O", "2i", 0.1082, 0.2721, 0.8961], ["O", "2i", 0.2511, 0.5808, 0.6373], ["O", "2i", 0.2561, 0.6325, 0.8836], ["O", "2i", 0.2915, 0.0362, 0.0932], ["O", "2i", 0.3156, 0.4509, 0.2794], ["O", "2i", 0.3515, 0.7809, 0.2408], ["O", "2i", 0.3776, 0.1031, 0.3916], ["H", "2i", 0.0875, 0.3306, 0.6316], ["H", "2i", 0.2054, 0.5099, 0.8912], ["H", "2i", 0.2535, 0.6135, 0.7865], ["H", "2i", 0.3518, 0.6878, 0.6223], ["H", "2i", 0.3264, 0.5689, 0.2669], ["H", "2i", 0.4273, 0.1471, 0.1474], ["H", "2i", 0.4889, 0.4546, 0.3102]], "relaxed_in": "r²SCAN+U (U = 1 eV on Pu)", "starting_structure": "a measured one from the Crystallography Open Database"}, "values": {"mean_charges_e": {"Na": 0.89, "Pu": 2.75, "O": -1.17, "H": 0.6}, "charges_of_unlike_sites_e": {"O1": -1.29, "O2": -1.02, "O3": -0.97, "O4": -1.33, "O5": -1.32, "O6": -1.29, "O7": -1.32, "O8": -0.99, "O9": -0.98, "H1": 0.59, "H2": 0.62, "H3": 0.64, "H4": 0.56, "H5": 0.62, "H6": 0.56, "H7": 0.63}, "mean_basin_volumes_Å3": {"Na": 8.5, "Pu": 13.4, "O": 18.2, "H": 2.0}}, "ground_state": {"method": "r²SCAN+U", "program": "our DFT code", "energy_above_hull_meV_per_atom": 0, "magnetic_order": "ferromagnetic", "kind_of_order_is_decided_in_this_method": false}, "notes_on_the_results": {"notes": ["The remaining notes are on the crystal's structure and ground state.", "The ground state's moments on plutonium are the spins alone, without the orbital moments that spin–orbit coupling brings. The real moments on plutonium, and their order, may be quite different, or they may vanish.", "The magnetic order is undecided, since the lowest states are too close to rank with confidence."]}, "run_times": {"this_property": ["Our DFT code, r²SCAN+U single point with Bader charges (42 atoms, 112 k-points, spin-polarised): 92 s on 16 vCPUs (AMD EPYC)."]}}